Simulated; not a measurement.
{"formula": "C8H13N3O5", "space_group": "P2_1", "property": "relaxed structure and formation energy", "method": {"name": "r²SCAN+rVV10", "program": "dft", "known_error": "On molecular and organic crystals with hydrogen in our tests, none with a Hubbard U, it put 14 formation energies 0.1 eV per atom below their measured enthalpies, and made volumes 5% too small, on average. Its competing phases and elements may have used any of our builds. Put on one zero, their energies agreed within 0.13 meV per atom in nine of ten, but about one magnetic run in fifty ended in another state."}, "notes": ["The hull is built from a list of measured and predicted phases of these elements, in the same method. Most of those were relaxed by a learned potential and then loosely by DFT, which in a few left the potential's cell as it was.", "The formation energy leaves out zero-point energy, which matters with so much hydrogen, and in our tests those of compounds rich in N–H bonds lay 0.06 to 0.19 eV per atom below their measured enthalpies.", "The cohesive energy is relative to free atoms, and not to free molecules.", "An organic compound can lie far above the hull and still keep, since its bonds change only over high barriers.", "The groups are judged by their atoms' distances, and leave out bonds to metals.", "A label such as C1 counts that element's sites, in the structure's order.", "The formation energy is relative to graphite, H₂ molecules, O₂ molecules and N₂ molecules.", "Our list of phases has no other structure of this formula, so none was compared.", "In a crystal of molecules, the gap in r²SCAN+rVV10 was typically 35 to 45% narrower than by G₀W₀ in our tests."], "values": {"formation_energy_eV_per_atom": -0.423, "energy_above_hull_meV_per_atom": 217, "cohesive_energy_eV_per_atom": 4.58, "band_gap_eV": 5.06, "gap_is_direct": false, "least_direct_gap_eV": 5.1, "density_g_per_cm3": 1.58, "volume_Å3_per_atom": 8.38, "magnetic_order": "none", "covalent_groups_of_non_metals_per_formula_unit": {"C8H13N3O5": 1}, "dimensions_of_bonding": 0, "is_polar": true, "nearest_neighbours_Å": {"H–O": 0.98, "H–N": 1.04, "C–H": 1.09, "C–O": 1.22, "C–N": 1.36}, "neighbours": {"C1 and C6": "1 O at 1.22 to 1.23 Å and 2 N at 1.36 to 1.39 Å", "C2": "2 H at 1.09 Å (109° apart) and 2 C at 1.52 Å (C–C–C 110°)", "C3": "3 H at 1.09 Å and 1 N at 1.44 Å", "C4 and C7": "1 H at 1.10 Å, 1 O at 1.42 Å and 2 C at 1.52 Å", "C5": "1 H at 1.10 Å, 1 O at 1.43 Å, 1 N at 1.44 Å and 1 C at 1.52 Å", "C8": "2 H at 1.09 and 1.10 Å (109° apart), 1 O at 1.43 Å and 1 C at 1.52 Å (O–C–C 111°)", "H1": "1 N at 1.04 Å, facing 1 O at 1.66 Å (N–H···O 173°)", "H2, H3, H4, H7, H8, H9, H10, H11, H12 and H13": "1 C at 1.09 to 1.10 Å", "H5": "1 O at 0.99 Å, facing 1 O at 1.67 Å (O–H···O 168°)", "H6": "1 O at 0.98 Å, facing 1 O at 1.77 Å (O–H···O 159°)", "O1 and O5": "1 C at 1.22 to 1.23 Å", "O2 and O3": "1 H at 0.98 to 0.99 Å and 1 C at 1.42 Å", "O4": "2 C at 1.43 Å (112° apart)", "N1": "1 H at 1.04 Å, 1 C at 1.36 Å and 1 N at 1.41 Å (C–N–N 108°)", "N2": "3 C (2 at 1.38 and 1 at 1.44 Å)", "N3": "2 C at 1.39 and 1.44 Å and 1 N at 1.41 Å"}, "lowest_mixture_of_other_formulas": [{"formula": "(NH4)2CO3·H2O", "space_group": "Pnma", "share_of_atoms": 0.586, "formation_energy_eV_per_atom": -0.855, "structure_is_from": "OQMD"}, {"formula": "C", "share_of_atoms": 0.224}, {"formula": "NH4CH2O2N", "space_group": "Ibam", "share_of_atoms": 0.19, "formation_energy_eV_per_atom": -0.731, "structure_is_from": "the Materials Project"}], "energy_above_that_mixture_meV_per_atom": 217}, "structure": {"cell": {"a": 9.516, "b": 5.409, "c": 9.891, "beta": 107.26}, "sites": [["C", "2a", 0.075, 0, 0.1663], ["C", "2a", 0.1789, 0.42, 0.4769], ["C", "2a", 0.2299, 0.1028, 0.0101], ["C", "2a", 0.262, 0.3274, 0.624], ["C", "2a", 0.2807, 0.5762, 0.419], ["C", "2a", 0.2806, 0.7697, 0.1939], ["C", "2a", 0.3266, 0.5471, 0.7183], ["C", "2a", 0.4248, 0.6887, 0.6494], ["H", "2a", -0.0067, 0.7735, 0.2965], ["H", "2a", 0.0853, 0.531, 0.484], ["H", "2a", 0.1377, 0.2637, 0.4065], ["H", "2a", 0.1331, 0.095, 0.9182], ["H", "2a", 0.1941, 0.0138, 0.6928], ["H", "2a", 0.1615, 0.6535, 0.796], ["H", "2a", 0.2577, 0.2948, 0.0402], ["H", "2a", 0.3215, 0.0122, -0.0146], ["H", "2a", 0.3537, 0.2093, 0.6188], ["H", "2a", 0.3691, 0.4625, 0.4013], ["H", "2a", 0.3927, 0.4816, 0.8225], ["H", "2a", 0.4703, 0.8523, 0.7114], ["H", "2a", 0.515, 0.5685, 0.6415], ["O", "2a", 0.0267, 0.6439, 0.8862], ["O", "2a", 0.1667, 0.1903, 0.6824], ["O", "2a", 0.2144, 0.7121, 0.7306], ["O", "2a", 0.344, 0.7756, 0.5114], ["O", "2a", 0.395, 0.6885, 0.18], ["N", "2a", 0.0869, 0.8417, 0.2756], ["N", "2a", 0.2002, 0.9687, 0.125], ["N", "2a", 0.2041, 0.6789, 0.2829]], "relaxed_in": "r²SCAN+rVV10", "before_relaxation": {"source": "a measured one from the Crystallography Open Database", "space_group": "P2_1", "cell": {"a": 9.911, "b": 5.404, "c": 10.087, "beta": 106.35}, "sites": [["C", "2a", 0.0769, 0, 0.1745], ["C", "2a", 0.1772, 0.4275, 0.4827], ["C", "2a", 0.2339, 0.1124, 0.0265], ["C", "2a", 0.2589, 0.3323, 0.6236], ["C", "2a", 0.274, 0.5776, 0.421], ["C", "2a", 0.2762, 0.7755, 0.2024], ["C", "2a", 0.3264, 0.5487, 0.7148], ["C", "2a", 0.4167, 0.6899, 0.6421], ["H", "2a", 0.016, 0.7822, 0.297], ["H", "2a", 0.0998, 0.5301, 0.4912], ["H", "2a", 0.1387, 0.2894, 0.4225], ["H", "2a", 0.178, 0.0552, 0.9378], ["H", "2a", 0.181, 0.0722, 0.688], ["H", "2a", 0.185, 0.6412, 0.781], ["H", "2a", 0.215, 0.2843, 0.0368], ["H", "2a", 0.3319, 0.0912, 0.0334], ["H", "2a", 0.333, 0.2204, 0.613], ["H", "2a", 0.3492, 0.4689, 0.4098], ["H", "2a", 0.3848, 0.487, 0.8038], ["H", "2a", 0.4601, 0.8292, 0.6989], ["H", "2a", 0.4912, 0.5827, 0.6308], ["O", "2a", 0.0187, 0.6436, 0.8745], ["O", "2a", 0.1676, 0.2, 0.6861], ["O", "2a", 0.2241, 0.7161, 0.7366], ["O", "2a", 0.3367, 0.7786, 0.5093], ["O", "2a", 0.3884, 0.7, 0.1926], ["N", "2a", 0.0874, 0.8407, 0.2806], ["N", "2a", 0.1988, 0.9702, 0.1347], ["N", "2a", 0.2008, 0.677, 0.2879]]}}, "measured": ["The calculation began from the structure of COD 2006579 (Meyers et al., Acta Crystallographica C, 1997, doi:10.1107/S0108270197007476)."], "notes_on_the_results": {"notes": ["DFT reaches this structure both by itself and after a learned potential has taken the relaxation's first steps. No distortion of lower symmetry was looked for, except any that an order of spins or orbitals brings, so the crystal may be unstable against one.", "Its volume ends 6% smaller than in the measured structure from which it began. The calculation leaves out thermal and zero-point expansion.", "The strongest bonds, judged by their lengths, form separate C₈H₁₃O₅N₃ groups, and the shortest contact between those is H–O at 1.66 Å. Between atoms other than H it is O–O at 2.64 Å.", "No moments survive from a start with parallel spins.", "The band gap is indirect, from the zone-boundary point k = (0.5, 0, 0) to Γ. The least direct gap lies at Γ. Here k is in the reciprocal axes of the conventional cell."]}, "run_times": {"relaxation_and_ground_state": ["The learned potential PET-MAD, first guess at the structure, which DFT may not use (58 atoms): 52 s on 4 vCPUs (AMD EPYC).", "r²SCAN+rVV10 single point, 2 runs (58 atoms, spin-polarised): 13 s (16 k-points) and 14 s (24 k-points) on 16 vCPUs (AMD EPYC).", "r²SCAN+rVV10 relaxation, 3 runs (58 atoms): from 20 s (12 k-points, 13 steps) to 34 s (16 k-points, 14 steps) on 16 vCPUs (AMD EPYC), summing to 78 s.", "r²SCAN+rVV10 single point with band energies, 2 runs (58 atoms, 24 k-points): 14 s (bands at 16 k-points) and 34 s (bands at 73 k-points) on 16 vCPUs.", "Together these used 44 vCPU-minutes."]}}